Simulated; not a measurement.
{"series": "Crystals in Cmcm with 2 Pt and 2 X in the primitive cell: Hall coefficients", "what_changes": "the element X, and at times its site or the structure's type", "about": "These values are gathered from the members' own records, and the series may have further members that aren't given here. A pair of members is compared in the methods that have both. The methods disagree on it if two put it in opposite orders, each by more than any stated margin, and it's otherwise too close to tell if one is within that margin. Signs are counted likewise. A percentage is null where the mean size is within the margin. Agreement between methods doesn't show that they're right.", "quantities": [{"quantity": "the mean weak-field Hall coefficient at 295 K, for equal mean free paths, in 1e-10 m³/C", "methods_and_checks": ["Plane-wave PAW DFT, on perfect crystals at zero pressure, some of which may really be disordered, or stable only at another pressure or temperature. The main method is r²SCAN. Every method takes the main one's 0 K lattice. The transport is semiclassical, and the scattering isn't calculated: all states are assumed to have equal paths. The mean is a third of the Hall tensor's trace, and is negative for electrons. Our Hall coefficients missed their lab check, which was fixed beforehand for equal paths. In 15 nonmagnetic compounds at room temperature, two of them silicides and none an aluminide, the main method's differed from the measured ones by a median 59%, with one sign wrong, and 5 of 14 elements' signs were wrong too. For equal times the compounds' differed by 57%, with no sign wrong. With the phonons' own scattering they differed by 39%, with no sign wrong, in the 14 that gave a value. Most of the measurements are of films or were read off figures, and three doubtful ones were left out. Other studies of three of our worst misses, which we looked for only afterwards, differ from those used by up to tenfold and lie nearer to ours, so these figures may overstate our errors up to twofold."], "members": [{"member": "ZrPt (Cmcm)", "note": "In HSE06 the program warned of a possible lower state, with a gap or unpaired spins, though true metals can get that warning too. None was searched for. Its lattice has imaginary harmonic phonons at 295 K in r²SCAN, PBEsol and RPBE, of up to 4i meV. Whether the real crystal keeps this structure wasn't calculated.", "r²SCAN": -2.59, "PBEsol": -2.64, "LAK": -2.83, "HSE06": -3.73, "r²SCAN with spin–orbit coupling": -2.16}, {"member": "LaPt (Cmcm)", "note": "In HSE06 the program warned of a possible lower state, with a gap or unpaired spins, though true metals can get that warning too. None was searched for.", "r²SCAN": -1.02, "PBEsol": -0.759, "LAK": -1.05, "HSE06": -0.569, "r²SCAN with spin–orbit coupling": -0.911}, {"member": "HfPt (Cmcm)", "note": "Its lattice has imaginary harmonic phonons at 295 K in PBEsol, of up to 2.4i meV. Whether the real crystal keeps this structure wasn't calculated.", "r²SCAN": -1.37, "PBEsol": -1.3, "LAK": -0.677, "HSE06": -0.793, "r²SCAN with spin–orbit coupling": -0.806}], "agreement": {"margin": 0.05, "all methods": {"on_each_member's_sign": {"agree": 3, "disagree": 0}, "on_each_pair's_order": {"agree": 2, "disagree": 1}}, "PBEsol against r²SCAN": {"on_each_member's_sign": {"agree": 3, "disagree": 0}, "on_each_pair's_order": {"agree": 3, "disagree": 0}, "mean_difference": 0.0937, "mean_absolute_difference_as_percent_of_the_mean_size": 7.7, "mean_absolute_difference_in_changes_between_members_as_percent_of_their_mean_size": 19.8}, "LAK against r²SCAN": {"on_each_member's_sign": {"agree": 3, "disagree": 0}, "on_each_pair's_order": {"agree": 2, "disagree": 1}, "mean_difference": 0.141, "mean_absolute_difference_as_percent_of_the_mean_size": 19.3, "mean_absolute_difference_in_changes_between_members_as_percent_of_their_mean_size": 59.4}, "HSE06 against r²SCAN": {"on_each_member's_sign": {"agree": 3, "disagree": 0}, "on_each_pair's_order": {"agree": 3, "disagree": 0}, "mean_difference": -0.0373, "mean_absolute_difference_as_percent_of_the_mean_size": 43.5, "mean_absolute_difference_in_changes_between_members_as_percent_of_their_mean_size": 109.4}, "r²SCAN with spin–orbit coupling against r²SCAN": {"on_each_member's_sign": {"agree": 3, "disagree": 0}, "on_each_pair's_order": {"agree": 2, "disagree": 1}, "mean_difference": 0.368, "mean_absolute_difference_as_percent_of_the_mean_size": 22.1, "mean_absolute_difference_in_changes_between_members_as_percent_of_their_mean_size": 29.0}}}, {"quantity": "the mean weak-field Hall coefficient at 295 K, for equal relaxation times, in 1e-10 m³/C", "methods_and_checks": ["Plane-wave PAW DFT, on perfect crystals at zero pressure, some of which may really be disordered, or stable only at another pressure or temperature. The main method is r²SCAN. Every method takes the main one's 0 K lattice. The transport is semiclassical, and the scattering isn't calculated: all states are assumed to have equal times. The mean is a third of the Hall tensor's trace, and is negative for electrons. Our Hall coefficients missed their lab check, which was fixed beforehand for equal paths. In 15 nonmagnetic compounds at room temperature, two of them silicides and none an aluminide, the main method's differed from the measured ones by a median 59%, with one sign wrong, and 5 of 14 elements' signs were wrong too. For equal times the compounds' differed by 57%, with no sign wrong. With the phonons' own scattering they differed by 39%, with no sign wrong, in the 14 that gave a value. Most of the measurements are of films or were read off figures, and three doubtful ones were left out. Other studies of three of our worst misses, which we looked for only afterwards, differ from those used by up to tenfold and lie nearer to ours, so these figures may overstate our errors up to twofold."], "members": [{"member": "ZrPt (Cmcm)", "note": "In HSE06 the program warned of a possible lower state, with a gap or unpaired spins, though true metals can get that warning too. None was searched for. Its lattice has imaginary harmonic phonons at 295 K in r²SCAN, PBEsol and RPBE, of up to 4i meV. Whether the real crystal keeps this structure wasn't calculated.", "r²SCAN": -2.9, "PBEsol": -3.03, "LAK": -3.37, "HSE06": -5.08, "r²SCAN with spin–orbit coupling": -2.33}, {"member": "LaPt (Cmcm)", "note": "In HSE06 the program warned of a possible lower state, with a gap or unpaired spins, though true metals can get that warning too. None was searched for.", "r²SCAN": -0.848, "PBEsol": -0.676, "LAK": -0.846, "HSE06": -0.584, "r²SCAN with spin–orbit coupling": -1.04}, {"member": "HfPt (Cmcm)", "note": "Its lattice has imaginary harmonic phonons at 295 K in PBEsol, of up to 2.4i meV. Whether the real crystal keeps this structure wasn't calculated.", "r²SCAN": -4.08, "PBEsol": -3.67, "LAK": -3.83, "HSE06": -4.14, "r²SCAN with spin–orbit coupling": -3.97}], "agreement": {"margin": 0.05, "all methods": {"on_each_member's_sign": {"agree": 3, "disagree": 0}, "on_each_pair's_order": {"agree": 2, "disagree": 1}}, "PBEsol against r²SCAN": {"on_each_member's_sign": {"agree": 3, "disagree": 0}, "on_each_pair's_order": {"agree": 3, "disagree": 0}, "mean_difference": 0.151, "mean_absolute_difference_as_percent_of_the_mean_size": 9.1, "mean_absolute_difference_in_changes_between_members_as_percent_of_their_mean_size": 16.7}, "LAK against r²SCAN": {"on_each_member's_sign": {"agree": 3, "disagree": 0}, "on_each_pair's_order": {"agree": 3, "disagree": 0}, "mean_difference": -0.0727, "mean_absolute_difference_as_percent_of_the_mean_size": 9.2, "mean_absolute_difference_in_changes_between_members_as_percent_of_their_mean_size": 22.3}, "HSE06 against r²SCAN": {"on_each_member's_sign": {"agree": 3, "disagree": 0}, "on_each_pair's_order": {"agree": 2, "disagree": 1}, "mean_difference": -0.659, "mean_absolute_difference_as_percent_of_the_mean_size": 32.0, "mean_absolute_difference_in_changes_between_members_as_percent_of_their_mean_size": 75.6}, "r²SCAN with spin–orbit coupling against r²SCAN": {"on_each_member's_sign": {"agree": 3, "disagree": 0}, "on_each_pair's_order": {"agree": 3, "disagree": 0}, "mean_difference": 0.163, "mean_absolute_difference_as_percent_of_the_mean_size": 11.1, "mean_absolute_difference_in_changes_between_members_as_percent_of_their_mean_size": 23.6}}}, {"quantity": "the mean weak-field Hall coefficient at 295 K, for the phonons' own scattering, in 1e-10 m³/C", "methods_and_checks": ["Plane-wave PAW DFT, on perfect crystals at zero pressure, some of which may really be disordered, or stable only at another pressure or temperature. The main method is r²SCAN. The linearised Boltzmann equation was solved at 295 K, at each functional's own 0 K lattice and without spin–orbit coupling, with harmonic phonons and their couplings from density-functional perturbation theory. It leaves out thermal expansion, anharmonicity, defects and all other scattering. The mean is a third of the Hall tensor's trace, and is negative for electrons. Our Hall coefficients missed their lab check, which was fixed beforehand for equal paths. In 15 nonmagnetic compounds at room temperature, two of them silicides and none an aluminide, the main method's differed from the measured ones by a median 59%, with one sign wrong, and 5 of 14 elements' signs were wrong too. For equal times the compounds' differed by 57%, with no sign wrong. With the phonons' own scattering they differed by 39%, with no sign wrong, in the 14 that gave a value. Most of the measurements are of films or were read off figures, and three doubtful ones were left out. Other studies of three of our worst misses, which we looked for only afterwards, differ from those used by up to tenfold and lie nearer to ours, so these figures may overstate our errors up to twofold."], "members": [{"member": "ZrPt (Cmcm)", "note": "In HSE06 the program warned of a possible lower state, with a gap or unpaired spins, though true metals can get that warning too. None was searched for. Its lattice has imaginary harmonic phonons at 295 K in r²SCAN, PBEsol and RPBE, of up to 4i meV. Whether the real crystal keeps this structure wasn't calculated. There's no value in r²SCAN, PBEsol and RPBE."}, {"member": "LaPt (Cmcm)", "note": "In HSE06 the program warned of a possible lower state, with a gap or unpaired spins, though true metals can get that warning too. None was searched for.", "r²SCAN": -0.704, "PBEsol": -0.688, "RPBE": -0.407}, {"member": "HfPt (Cmcm)", "note": "Its lattice has imaginary harmonic phonons at 295 K in PBEsol, of up to 2.4i meV. Whether the real crystal keeps this structure wasn't calculated. There's no value in PBEsol.", "r²SCAN": -4.4, "RPBE": -3.9}], "agreement": {"margin": 0.05, "all methods": {"on_each_member's_sign": {"agree": 2, "disagree": 0}, "on_each_pair's_order": {"agree": 1, "disagree": 0}}, "RPBE against r²SCAN": {"on_each_member's_sign": {"agree": 2, "disagree": 0}, "on_each_pair's_order": {"agree": 1, "disagree": 0}, "mean_difference": 0.399, "mean_absolute_difference_as_percent_of_the_mean_size": 15.6, "mean_absolute_difference_in_changes_between_members_as_percent_of_their_mean_size": 5.5}}}, {"quantity": "the transverse magnetoresistance at 295 K, in 10 T and for a path of 10 nm, in %", "methods_and_checks": ["Plane-wave PAW DFT, on perfect crystals at zero pressure, some of which may really be disordered, or stable only at another pressure or temperature. The main method is r²SCAN. Every method takes the main one's 0 K lattice. The transport is semiclassical, and the scattering isn't calculated: all states are assumed to have equal paths. It's a mean over three axes at right angles, and has no lab check."], "members": [{"member": "ZrPt (Cmcm)", "note": "In HSE06 the program warned of a possible lower state, with a gap or unpaired spins, though true metals can get that warning too. None was searched for. Its lattice has imaginary harmonic phonons at 295 K in r²SCAN, PBEsol and RPBE, of up to 4i meV. Whether the real crystal keeps this structure wasn't calculated.", "r²SCAN": 1.8, "PBEsol": 1.8, "LAK": 1.7, "HSE06": 1.6, "r²SCAN with spin–orbit coupling": 1.2}, {"member": "LaPt (Cmcm)", "note": "In HSE06 the program warned of a possible lower state, with a gap or unpaired spins, though true metals can get that warning too. None was searched for.", "r²SCAN": 1.5, "PBEsol": 1.4, "LAK": 1.5, "HSE06": 1.3, "r²SCAN with spin–orbit coupling": 0.93}, {"member": "HfPt (Cmcm)", "note": "Its lattice has imaginary harmonic phonons at 295 K in PBEsol, of up to 2.4i meV. Whether the real crystal keeps this structure wasn't calculated.", "r²SCAN": 1.4, "PBEsol": 1.4, "LAK": 1.3, "HSE06": 1.2, "r²SCAN with spin–orbit coupling": 1.2}], "agreement": {"margin": 0.01, "all methods": {"on_each_member's_sign": {"agree": 3, "disagree": 0}, "on_each_pair's_order": {"agree": 1, "disagree": 1, "too_close_to_tell": 1}}, "PBEsol against r²SCAN": {"on_each_member's_sign": {"agree": 3, "disagree": 0}, "on_each_pair's_order": {"agree": 2, "disagree": 0, "too_close_to_tell": 1}, "mean_difference": -0.0333, "mean_absolute_difference_as_percent_of_the_mean_size": 2.1, "mean_absolute_difference_in_changes_between_members_as_percent_of_their_mean_size": 25.0}, "LAK against r²SCAN": {"on_each_member's_sign": {"agree": 3, "disagree": 0}, "on_each_pair's_order": {"agree": 3, "disagree": 0}, "mean_difference": -0.0667, "mean_absolute_difference_as_percent_of_the_mean_size": 4.3, "mean_absolute_difference_in_changes_between_members_as_percent_of_their_mean_size": 25.0}, "HSE06 against r²SCAN": {"on_each_member's_sign": {"agree": 3, "disagree": 0}, "on_each_pair's_order": {"agree": 3, "disagree": 0}, "mean_difference": -0.2, "mean_absolute_difference_as_percent_of_the_mean_size": 12.8, "mean_absolute_difference_in_changes_between_members_as_percent_of_their_mean_size": 0.0}, "r²SCAN with spin–orbit coupling against r²SCAN": {"on_each_member's_sign": {"agree": 3, "disagree": 0}, "on_each_pair's_order": {"agree": 1, "disagree": 1, "too_close_to_tell": 1}, "mean_difference": -0.457, "mean_absolute_difference_as_percent_of_the_mean_size": 29.1, "mean_absolute_difference_in_changes_between_members_as_percent_of_their_mean_size": 100.0}}}]}